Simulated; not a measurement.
{"formula": "Ni", "space_group": "I4/mmm", "property": "optical response and colour of a metal", "method": {"name": "r²SCAN", "program": "dft", "known_error": "In our tests on 21 metals, its reflectance near 633 nm missed the measured one by 4 percentage points in the median, but by 19 to 28 in copper, TiN and AuAl₂, and in an earlier test by 38 in VN."}, "notes": ["The spectrum is that of independent particles, without local fields or spin–orbit coupling. The free electrons' damping isn't calculated, but taken as 0.1 eV. The transitions between bands are smeared by 0.1 eV, and their lifetimes, which would smooth peaks and dips, are left out.", "A reflectance is a flat surface's at normal incidence, and the colour is that of its mirror reflection in daylight. They and ε are means over polarisations. The film is free-standing and has that mean ε, and the sunlight is AM1.5G. The sphere is far smaller than the wavelength, and a value for a range is a mean over photon energy. The dip is the lowest clear local minimum from 390 to 750 nm, and its place is only rough.", "These are the figures of the magnetic order that is given, and can change much with that order. The plasma energy and colour can be far off if the moments are false.", "The lowest plasmon is taken as the first energy at which ε₁ rises through zero with an ε₂ under 2, or under 5 if that zero is sharp. The strongest peak of energy loss can lie far higher.", "The remaining notes are on the crystal's structure and ground state.", "r²SCAN can give a metal moments that are too large, or that the real one lacks, and can choose the wrong order."], "values": {"unscreened_plasma_energy_of_free_electrons_eV": 7.76, "least_unscreened_plasma_energy_over_polarisations_eV": 7.44, "polarisation_of_plasmon_and_onset": "along c", "lowest_plasmon_eV": 5.0, "interband_onset_eV": null, "width_of_clear_window_above_plasmon_eV": 0.0, "reflectance_percent": {"450 nm": 70, "550 nm": 65, "633 nm": 68, "650 nm": 69}, "permittivity_at_633_nm": {"ε1": -13, "ε2": 19}, "dip_in_reflectance": {"wavelength_nm": 550, "reflectance_percent": 65}, "interband_ε2": {"0.5 eV": 35, "0.75 eV": 24, "1 eV": 29, "1.25 eV": 26, "1.5 eV": 24, "2 eV": 18, "3 eV": 9.1, "5 eV": 3.8}, "plasmonic_quality_−ε1/ε2_at_633_nm": 0.66, "colour_CIELAB": {"L*": 85, "a*": 2, "b*": -3, "C*": 3}, "sunlight_absorbed_by_an_opaque_piece_percent": 26, "daylight_through_a_10_nm_film_percent": 20, "width_of_hyperbolic_range_eV": 0.0, "absorption_of_a_small_sphere_in_water_um2_per_um3": {"400 to 700 nm": 14, "700 to 1350 nm": 3.5}, "mean_interband_ε2_from_800_to_2500_nm": 27}, "measured": ["Measured on Ni (Fm-3m): plasma energy 4.9 eV.", "Measured on Ni (Fm-3m): plasma energy 4.88 eV (Drude fit by eye to infrared optical constants)."], "structure": {"cell": {"a": 2.92, "c": 2.491}, "sites": [["Ni", "2a", 0, 0, 0]], "relaxed_in": "r²SCAN", "starting_structure": "a calculated one from the Alexandria database"}, "ground_state": {"method": "r²SCAN", "program": "dft", "energy_above_hull_meV_per_atom": 90, "magnetic_order": "ferromagnetic"}, "notes_on_the_results": {"notes": ["The free electrons' plasma energy is 7.76 eV (7.4 across c and 8.4 along c). The plasmon is given for light polarised along c, where the crystal conducts best. With the transitions between bands, the lowest plasmon lies at 5.00 eV, where that polarisation's ε₁ rises through zero and ε₂, with the free electrons' part, is 3.6. With such a loss a zero counts only if its width is under a fifth of its energy, and this one's width is 0.76 eV. By axis, the lowest plasmons are: 4.89 eV across c and 5.00 eV along c.", "Up to 8 eV, the mean ε₂ of the transitions between bands has a local peak of 7.6 at 6.1 eV. For light polarised along c, the ε₂ of the transitions between bands is already over 1 at 0.3 eV, the lowest energy that is looked at, so no onset is given. It is over 1 at the plasmon, so no clear window, in which it would stay under 1, opens there.", "Between 0.5 and 5 eV, a small sphere of it in water absorbs with its most prominent peak at 4.59 eV, where its cross-section for each volume is 113 μm² per μm³ and ε is −2.8 + 3.9i for the polarisation that absorbs most. The sphere's plasmon needs ε₁ near −3.5 and a small ε₂.", "From 5.56 eV to 5.99 eV, ε₁ is negative for one polarisation and positive for another, and that is the widest of several such stretches. But to count as hyperbolic it has to be larger in size than ε₂ in both, and no such range is 0.05 eV wide. Within that stretch it comes nearest at 5.81 eV, where ε is −0.68 + 6.6i across c and 0.63 + 6.3i along c.", "The remaining notes are on the crystal's structure and ground state.", "The crystal lies 90 meV per atom above another structure of this formula, a measured one (COD 9013024) in space group Fm-3m."]}, "run_times": {"this_property": ["r²SCAN single point with independent-particle optics (1 atom, 27×27×27 k-mesh, 20 bands, k·p interpolation between the k-points, spin-polarised): 1.9 min on 4 vCPUs (Intel Xeon)."]}}